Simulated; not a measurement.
{"formula": "Mn3Ni9Ga3Al", "space_group": "Pm-3m", "property": "magnetocrystalline anisotropy and orbital moments", "method": {"name": "r²SCAN with spin–orbit coupling, by second variation with a local stand-in for r²SCAN's exchange–correlation kernel in the spins' response", "program": "dft", "known_error": "We haven't tested its orbital moments against measurements."}, "notes": ["Orbital moments are means over a site's atoms, within atomic spheres, in second variation, and positive where parallel to the atom's spin.", "The finest k-mesh has 256 points, with 110 empty bands and a smearing of 0.1 eV.", "An element's sites are numbered as they come in the structure.", "The remaining notes are on the crystal's structure and ground state.", "r²SCAN can give a metal moments that are too large, or that the real one lacks, and can choose the wrong order."], "values": {"anisotropy_constant_MJ_per_m3": null, "spin_magnetisation_T": 0.95, "orbital_moments_μB": {"spins along a": {"Mn": 0.011, "Ni1": 0.021, "Ni2": 0.031}}}, "structure": {"cell": {"a": 5.733}, "sites": [["Mn", "3c", 0, 0.5, 0.5], ["Ni", "1a", 0, 0, 0], ["Ni", "8g", 0.2465, 0.2465, 0.2465], ["Ga", "3d", 0.5, 0, 0], ["Al", "1b", 0.5, 0.5, 0.5]], "relaxed_in": "r²SCAN", "starting_structure": "a calculated one, made by putting other elements into a structure from the Materials Project or the Crystallography Open Database and relaxing it with the learned potential PET-OMat"}, "ground_state": {"method": "r²SCAN", "program": "dft", "energy_above_hull_meV_per_atom": 30, "magnetic_order": "ferromagnetic"}, "notes_on_the_results": {"notes": ["Spin–orbit coupling is added to the collinear state by second variation. In r²SCAN the spin moments within atomic spheres are Mn 3.66, Ni1 0.37, Ni2 0.52, Al −0.06 μB.", "The crystal and its order are cubic, so to second order in the coupling no direction is favoured. The fourth-order constant that is left isn't calculated. In a metal it is usually some hundredths of a MJ/m³, but can be much more where an atom has a large orbital moment."]}, "run_times": {"this_property": ["r²SCAN single point with force-theorem magnetic anisotropy (16 atoms, 256 k-points, spin-polarised): 53 s on 16 vCPUs (Intel Xeon)."]}}